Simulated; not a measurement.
{"formula": "ZnGaPS", "space_group": "R3m", "property": "orbital make-up of the electronic states", "method": {"name": "r²SCAN, with Löwdin's projections of the states", "program": "our DFT code", "known_error": "In our tests on 61 crystals, our DFT code and VASP agreed within 0.05 eV on a centre and 1 point on a share nine times in ten, but another choice of orbitals often changes a share by 10 to 60% of itself, and typically moves a centre by 0.1 eV, or by 0.3 for an early metal's d and 0.7 for a metal's p."}, "notes": ["Our DFT code projects the states on free atoms' orbitals, made orthogonal by Löwdin's method, and our own script averages over energy, so counts and shares are approximate.", "A shell's centre is the mean energy of the middle 80% of its filled states, over all its element's atoms, and its marks are the means around their 10% and 90% points. Its count includes its share of the bonds, so a formally empty shell has one too.", "In our tests against measurement (in arXiv:1505.05245 and arXiv:2007.11150), r²SCAN put the d states of Zn and Cd 1.6 to 3.2 eV too high.", "Energies are from the valence-band top, and states are counted down to −17 eV. A shell may have gaps between its marks, so its centre is a mean and needn't be a level. Weight in a distant band can pull a mark far out, and the centre too.", "The shares of the highest filled and the lowest empty state are means over any states that are degenerate with them. Those within 0.3 eV can differ, since a flatter band nearby can outweigh that state.", "The rest of the states lies in shells that aren't named, such as most elements' outer s, or in no orbital, as between the atoms. Most metals' empty p shells aren't projected on, so their neighbours' counts and shares take in part of that weight.", "The remaining notes are on the crystal's structure and ground state.", "The gap in r²SCAN is typically 20 to 30% too narrow, by our tests."], "structure": {"cell": {"a": 3.834, "c": 18.833}, "sites": [["Zn", "3a", 0, 0, 0], ["Ga", "3a", 0, 0, 0.4972], ["P", "3a", 0, 0, 0.1242], ["S", "3a", 0, 0, 0.6218]], "relaxed_in": "r²SCAN", "starting_structure": "a calculated one from the Materials Project"}, "values": {"filled_shells": {"Zn 3d": {"electrons_per_atom": 10.0, "centre_eV": -6.71, "lower_mark_eV": -7.0, "upper_mark_eV": -5.9}, "Ga 4s": {"electrons_per_atom": 1.0, "centre_eV": -7.23, "lower_mark_eV": -12.2, "upper_mark_eV": -3.5}, "Ga 4p": {"electrons_per_atom": 1.8, "centre_eV": null, "lower_mark_eV": null, "upper_mark_eV": -1.3}, "P 3p": {"electrons_per_atom": 4.0, "centre_eV": -2.61, "lower_mark_eV": -6.2, "upper_mark_eV": -0.8}, "S 3p": {"electrons_per_atom": 5.0, "centre_eV": -3.32, "lower_mark_eV": -6.3, "upper_mark_eV": -1.3}}, "shares_within_0.3_eV_of_the_valence_band_top_percent": {"P 3p": 66, "S 3p": 17, "Ga 4p": 13, "Zn 3d": 2, "the rest": 2}, "shares_within_0.3_eV_of_the_conduction_band_bottom_percent": {"Ga 4p": 25, "Ga 4s": 24, "P 3p": 12, "S 3p": 7, "Zn 3d": 1, "the rest": 32}, "shares_of_the_highest_filled_state_percent": {"P 3p": 68, "S 3p": 15, "Ga 4p": 12, "Zn 3d": 2, "the rest": 2}, "shares_of_the_lowest_empty_state_percent": {"Ga 4s": 29, "Ga 4p": 20, "P 3p": 14, "S 3p": 6, "Zn 3d": 1, "the rest": 30}}, "ground_state": {"method": "r²SCAN", "program": "our DFT code", "energy_above_hull_meV_per_atom": 25, "magnetic_order": "none"}, "notes_on_the_results": {"notes": ["Part of Ga 4p lies far down, among the s bands, which pull its lower mark down to −11.8 eV, and can pull its centre too, which comes out at −5.07 eV, so neither is given as a value."]}, "run_times": {"this_property": ["Our DFT code, r²SCAN single point with density of states (4 atoms, 8×8×8 k-mesh, 17×17×17 k-mesh for the density of states): 18 s on 4 vCPUs (AMD EPYC)."]}}